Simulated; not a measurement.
{"formula": "PdTeO3", "space_group": "P2_1/m", "property": "spin–orbit splittings at the band edges", "method": {"name": "r²SCAN with spin–orbit coupling", "program": "dft", "known_error": "In our tests on 11 semiconductors with no atom heavier than tellurium, r²SCAN's split-off energies were typically 5% under the measured ones (in Carrier and Wei, arXiv:cond-mat/0403409), while its gaps are usually too narrow, and its spin splittings have had only one test against measurement (Sakano et al., arXiv:1205.3005)."}, "notes": ["The bands, and so the gap, were made self-consistent with spin–orbit coupling, with no atom moved.", "The crystal has an inversion, which with time reversal keeps every level twofold, so no band's spins are split.", "Coordinates of k are in the reciprocal axes of the conventional cell."], "caution": "The crystal's structure or ground state is in some doubt; see the notes after the results.", "values": {"r²SCAN_gap_without_the_coupling_eV": 0.79, "r²SCAN_gap_with_the_coupling_eV": 0.75, "valence_top_at": "zone-boundary point k = (0.5, 0, 0)", "conduction_bottom_at": "Γ", "valence_spin_splitting_meV": 0, "valence_spin_splitting_coefficient_α_eV_Å": 0, "conduction_spin_splitting_meV": 0, "conduction_spin_splitting_coefficient_α_eV_Å": 0}, "structure": {"cell": {"a": 3.885, "b": 6.245, "c": 6.396, "beta": 102.86}, "sites": [["Pd", "2a", 0, 0, 0], ["Te", "2e", 0.3561, 0.25, 0.6421], ["O", "2e", 0.2891, 0.25, 0.937], ["O", "4f", 0.3132, 0.5241, 0.2965]], "relaxed_in": "r²SCAN+rVV10", "starting_structure": "a calculated one from the Alexandria database"}, "ground_state": {"method": "r²SCAN+rVV10", "program": "dft", "energy_above_hull_meV_per_atom": 70, "magnetic_order": "none"}, "notes_on_the_results": {"notes": ["Without the coupling, neither edge is a threefold level that lies clear of the other bands, so no split-off energy is given.", "The remaining notes are on the crystal's structure and ground state.", "Learned potentials relaxed some other structures of this formula and put them higher, and DFT didn't calculate them, so one may still be lower.", "In our tests on compounds of Rh, Ir, Pd, Pt or Au with oxygen or a halogen, so narrow a gap in r²SCAN+rVV10 was typically 45 to 65% narrower than HSE06's, which may itself be too wide."]}, "run_times": {"this_property": ["r²SCAN single point, 2 runs (10 atoms): 8 s (60 k-points) and 19 s (240 k-points) on 4 vCPUs (AMD EPYC).", "r²SCAN single point with band energies (10 atoms, 144 k-points, bands at 270 k-points): 13 s on 16 vCPUs (AMD EPYC).", "r²SCAN single point with band energies, 2 runs (10 atoms, 144 k-points): 10 s (bands at 11 k-points) and 12 s (bands at 21 k-points) on 4 vCPUs (AMD EPYC).", "r²SCAN+SOC single point with band energies (10 atoms, 108 k-points, with a search for the band edges over many further k-points): 15 s on 16 vCPUs (AMD EPYC).", "Together these used 11 vCPU-minutes."]}}